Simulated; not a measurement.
{"formula": "Ba2MgZn3In4", "space_group": "P-4m2", "property": "relaxed structure and formation energy", "method": {"name": "r²SCAN", "program": "dft", "known_error": "On alloys and other crystals with few anions or none in our tests, it missed measured formation enthalpies by 0.05 eV per atom and volumes by 1.5% on average. Its competing phases and elements may have used any of our builds. Put on one zero, their energies agreed within 0.13 meV per atom in nine of ten, but about one magnetic run in fifty ended in another state."}, "notes": ["A learned potential took the relaxation's first steps, and DFT finished it. No distortion of lower symmetry was looked for, except any that an order of spins or orbitals brings, so the crystal may be unstable against one.", "The hull is built from a list of measured and predicted phases of these elements, in the same method. Most of those were relaxed by a learned potential and then loosely by DFT, which in a few left the potential's cell as it was.", "The states at the Fermi level are averaged over about 0.1 eV.", "A label such as Zn1 counts that element's sites, in the structure's order.", "Our list of phases has no other structure of this formula, so none was compared."], "structure": {"cell": {"a": 4.733, "c": 11.792}, "sites": [["Ba", "2g", 0, 0.5, 0.2534], ["Mg", "1a", 0, 0, 0], ["Zn", "1b", 0.5, 0.5, 0], ["Zn", "2g", 0, 0.5, 0.6328], ["In", "1c", 0.5, 0.5, 0.5], ["In", "1d", 0, 0, 0.5], ["In", "2g", 0, 0.5, 0.8644]], "relaxed_in": "r²SCAN", "before_relaxation": {"source": "a calculated one from the Alexandria database", "space_group": "P-4m2", "cell": {"a": 4.8, "c": 11.819}, "sites": [["Ba", "2g", 0, 0.5, 0.2527], ["Mg", "1a", 0, 0, 0], ["Zn", "1b", 0.5, 0.5, 0], ["Zn", "2g", 0, 0.5, 0.6325], ["In", "1c", 0.5, 0.5, 0.5], ["In", "1d", 0, 0, 0.5], ["In", "2g", 0, 0.5, 0.865]]}}, "values": {"formation_energy_eV_per_atom": -0.393, "energy_above_hull_meV_per_atom": 62, "cohesive_energy_eV_per_atom": 2.37, "band_gap_eV": 0.0, "states_at_fermi_level_per_eV_per_atom": 0.41, "unenhanced_sommerfeld_coefficient_mJ_per_K2_per_mol_of_atoms": 0.97, "density_g_per_cm3": 6.0, "volume_Å3_per_atom": 26.42, "magnetic_order": "none", "dimensions_of_bonding": 3, "is_polar": false, "nearest_neighbours_Å": {"Zn–In": 2.73, "Mg–In": 2.86, "Ba–Zn": 3.61}, "neighbours": {"Ba": "6 Zn (4 at 3.61 and 2 at 3.81 Å), 8 In (4 at 3.62 and 4 at 3.75 Å) and 2 Mg at 3.81 Å", "Mg": "4 In at 2.86 Å, 4 Zn at 3.35 Å and 4 Ba at 3.81 Å [distorted cuboctahedron]", "Zn1": "4 In at 2.86 Å, 4 Mg at 3.35 Å and 4 Ba at 3.81 Å [distorted cuboctahedron]", "Zn2": "5 In (1 at 2.73 and 4 at 2.84 Å) and 4 Ba at 3.61 Å", "In1 and In2": "4 Zn at 2.84 Å, 4 In at 3.35 Å and 4 Ba at 3.75 Å [distorted cuboctahedron]", "In3": "3 Zn (1 at 2.73 and 2 at 2.86 Å), 2 Mg at 2.86 Å and 4 Ba at 3.62 Å"}, "lowest_mixture_of_other_formulas": [{"formula": "BaIn2", "space_group": "Imma", "share_of_atoms": 0.54, "formation_energy_eV_per_atom": -0.655, "structure_is_from": "the Materials Project"}, {"formula": "MgZn2", "space_group": "P6_3/mmc", "share_of_atoms": 0.3, "formation_energy_eV_per_atom": -0.165, "structure_is_from": "the Materials Project"}, {"formula": "BaZn13", "space_group": "Fm-3c", "share_of_atoms": 0.093, "formation_energy_eV_per_atom": -0.216, "structure_is_from": "the Materials Project"}, {"formula": "BaZnIn3", "space_group": "I4mm", "share_of_atoms": 0.067, "formation_energy_eV_per_atom": -0.479, "structure_is_from": "the Materials Project"}], "energy_above_that_mixture_meV_per_atom": 62}, "notes_on_the_results": {"notes": ["The formation energy is relative to bcc Ba, hcp Mg, hcp Zn and tetragonal In.", "No lower state came from starting with parallel spins."]}, "run_times": {"relaxation_and_ground_state": ["The learned potential PET-MAD, first guess at the structure, which DFT may not use (10 atoms): 10 s on 4 vCPUs (AMD EPYC).", "r²SCAN single point, 5 runs (10 atoms): from 11 s (128 k-points, light settings) to 23 s (384 k-points) on 4 vCPUs (AMD EPYC), summing to 90 s.", "r²SCAN relaxation, 2 runs (10 atoms): 10 s (144 k-points, 6 steps) and 18 s (384 k-points, 5 steps) on 16 vCPUs (AMD EPYC).", "r²SCAN single point with band energies (10 atoms, 196 k-points, bands at 104 k-points): 12 s on 16 vCPUs (AMD EPYC).", "Together these used 17 vCPU-minutes."]}}